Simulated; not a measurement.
{"formula": "HoTaO4", "space_group": "C2/c", "property": "dielectric response", "method": {"name": "r²SCAN perturbation theory, at 0 K", "program": "our DFT code", "known_error": "In our tests against measurements, in r²SCAN, electronic permittivities under 5, in transition metals' compounds, were typically 10% off (4 crystals), and static ones under 20 were 4% off (85, mostly measured at room temperature); in oxides with 4f in the core, three electronic ones were within 7% and four static ones under 30 were 1 to 22% off."}, "notes": ["The indices and the reflectance, at normal incidence, hold well below the gap and above the vibrations, and the polarisability is by Clausius and Mossotti's relation. A single permittivity is a mean over directions, and the single index and the reflectance follow from the mean electronic permittivity. The principal indices are listed lowest first, and the birefringence is their spread.", "Tensors have x along a and y in the plane of a and b, and a Born tensor is that of the atom at its site's listed position, with a row for each direction of the field. An element's sites are numbered in the structure's order.", "The listed frequencies are harmonic, at Γ and transverse, with each degenerate set given once. Stability away from Γ wasn't calculated.", "The values leave out spin–orbit coupling.", "The remaining notes are on the crystal's structure and ground state.", "Ho is calculated as trivalent, with its 4f electrons held in the core, so their moment and levels are left out. Its PAW file is pslibrary's, regenerated with an added f projector that was set by agreement with VASP.", "The gap in r²SCAN is usually too narrow, but the 4f levels that are left out, above all Pr's and Tb's, can really lie inside a wide gap, and make the real one narrower still.", "The ground state's values with spin–orbit coupling are our DFT code's without it, plus the changes that VASP finds in r²SCAN, since our DFT code can't add it with our PAW files that hold 4f electrons in the core."], "values": {"static_permittivity": 18.6, "electronic_permittivity": 4.32, "ionic_permittivity": 14.3, "refractive_index": 2.08, "principal_refractive_indices": [2.034, 2.044, 2.153], "birefringence": 0.119, "reflectance_below_the_gap": 0.123, "electronic_polarisability_Å3_per_formula_unit": 9.08, "static_permittivity_tensor": [[24.7, 0, -6.6], [0, 13.1, 0], [-6.6, 0, 17.9]], "electronic_permittivity_tensor": [[4.46, 0, -0.24], [0, 4.18, 0], [-0.24, 0, 4.31]], "born_charges_e": [{"site": "Ho", "mean": 4.18, "tensor": [[4.43, 0, 0.02], [0, 3.86, 0], [0.38, 0, 4.25]]}, {"site": "Ta", "mean": 5.52, "tensor": [[5.79, 0, -0.82], [0, 5.38, 0], [-1.23, 0, 5.4]]}, {"site": "O1", "mean": -2.42, "tensor": [[-3.2, 0.91, 0.33], [0.91, -2.52, -0.54], [0.38, -0.45, -1.55]]}, {"site": "O2", "mean": -2.43, "tensor": [[-1.91, 0.22, 0.07], [0.14, -2.1, -0.49], [0.05, -0.58, -3.27]]}], "infrared_active_frequencies_cm-1": [134, 160, 170, 173, 189, 257, 293, 345, 398, 441, 550, 552, 645, 663, 803], "permittivity_that_each_adds": [0.16, 0.71, 5.37, 1.94, 0.64, 1.66, 0.24, 0.72, 0.35, 0.54, 0.97, 0.04, 0.3, 0.58, 0.04], "other_optical_frequencies_cm-1": [108, 109, 128, 170, 179, 193, 240, 327, 335, 346, 379, 427, 453, 488, 669, 673, 710, 823], "highest_polar_longitudinal_frequency_cm-1": 834}, "structure": {"cell": {"a": 6.963, "b": 10.901, "c": 5.048, "beta": 130.83}, "sites": [["Ho", "4e", 0, 0.1312, 0.25], ["Ta", "4e", 0, 0.6026, 0.25], ["O", "8f", 0.1587, 0.2894, 0.6604], ["O", "8f", 0.2442, 0.4687, 0.2133]], "relaxed_in": "r²SCAN", "starting_structure": "a calculated one from the Materials Project"}, "ground_state": {"method": "r²SCAN", "program": "our DFT code", "energy_above_hull_meV_per_atom": 0, "magnetic_order_without_4f_moments": "none"}, "notes_on_the_results": {"notes": ["Of the 14.3 that the ions add to the mean permittivity, 5.37 comes from the vibration at 170 cm⁻¹ (kinetic energy 68% O, 19% Ho and 13% Ta), 1.94 from that at 173 cm⁻¹ (46% O, 42% Ho and 12% Ta) and 1.66 from that at 257 cm⁻¹ (92% O). The lowest vibration that adds 0.1 or more is at 134 cm⁻¹ (54% Ho and 42% Ta), and adds 0.16. The polar vibrations' mean frequency, weighted by what each adds and taken over inverse squares, is 202 cm⁻¹.", "The lowest optical vibration's kinetic energy is 53% Ta and 37% Ho, and the highest one's 98% O.", "The structure's symmetry forbids piezoelectricity."]}, "run_times": {"this_property": ["Our DFT code, r²SCAN DFPT Γ-point phonons, permittivity and Born charges with their ground state (12 atoms, 75 k-points, 144-point k-mesh for the field's response in a reduced basis, 672-point k-mesh for the sum of the electric susceptibility): 11 min on 4 vCPUs (Intel Xeon 6975P-C)."]}}